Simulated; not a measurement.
{"formula": "Pt2SbTe3", "space_group": "P-3m1", "property": "Bader charges", "method": {"name": "r²SCAN+rVV10, with Bader's analysis of the density", "program": "our DFT code", "known_error": "In our tests on over 100 crystals, our DFT code's and VASP's mean charges of an element differed by 0.01 e in the median, and by about 0.3 e at most, in perchlorates, where our DFT code's match a calculation with all the electrons."}, "notes": ["Sites are numbered by element in the order of the structure's list, and are given only where an element's atoms differ by 0.05 e or more.", "A Bader charge is not an oxidation state: in a salt it's usually smaller, and in an alloy it also counts how the atoms share the space.", "Our own script averages the atoms' charges, and gives any maximum of the density on a bond between two like atoms of a non-metal or metalloid to those atoms.", "Electrons between the atoms, as in an electride, count as an atom's unless the density has a maximum there.", "The values leave out spin–orbit coupling."], "structure": {"cell": {"a": 8.087, "c": 5.18}, "sites": [["Pt", "1a", 0, 0, 0], ["Pt", "3e", 0.5, 0, 0], ["Sb", "2d", "1/3", "2/3", 0.2723], ["Te", "6i", 0.1702, 0.8298, 0.7433]], "relaxed_in": "r²SCAN+rVV10", "starting_structure": "a calculated one from the Alexandria database"}, "values": {"mean_charges_e": {"Pt": -0.57, "Sb": 0.47, "Te": 0.23}, "charges_of_unlike_sites_e": {"Pt1": -0.44, "Pt2": -0.61}, "mean_basin_volumes_Å3": {"Pt": 21.6, "Sb": 24.6, "Te": 26.3}}, "ground_state": {"method": "r²SCAN+rVV10", "program": "our DFT code", "energy_above_hull_meV_per_atom": 42, "magnetic_order": "none"}, "run_times": {"this_property": ["Our DFT code, r²SCAN+rVV10 single point with Bader charges (12 atoms, 288 k-points): 16 s on 16 vCPUs (AMD EPYC)."]}}